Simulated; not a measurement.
{"formula": "LaMo(PO4)2", "space_group": "P-3m1", "property": "phonon spectrum", "method": {"name": "harmonic phonons by finite displacements in r²SCAN+U", "program": "Our DFT code for the forces and phonopy 4.13 for the interpolation, with our own scripts for the force constants and sums", "known_error": "In our tests of r²SCAN, 11 of 136 crystals with a measured structure had an imaginary mode, and in 7 crystals whose lowest mode was at 20i to 73i cm⁻¹, VASP's lay within 9 cm⁻¹ of it."}, "notes": ["The force constants are from frozen waves at 6 distinct wavevectors, on a superlattice that is at least 10 Å across.", "Its magnetic state has less symmetry than its space group, as has any distortion that comes with it, which can split modes, and where it makes two kinds of one named point, the softer is listed.", "The LO–TO splitting is from Born charges and ε∞ found by perturbation theory in our DFT code with PBEsol+U, on the crystal as relaxed in PBEsol+U, with a U of 4.38 eV on Mo, so the longitudinal modes and the highest frequency are less sure than the rest.", "The optical frequencies at Γ are without the shift of the longitudinal modes.", "The zone's boundary is listed only where a wave doubles the cell.", "The dispersion's lines are in the reciprocal axes of the conventional cell, and run from Γ up to the wave that doubles the primitive cell. A point with * is interpolated, which is least sure for the lowest branches, and can make a real mode imaginary. At ζ = 0 the longitudinal modes have their shift for that direction. The moments make some equivalent directions unlike. Each line is only one of those, and its indices don't say which.", "A negative frequency is an imaginary one.", "The remaining notes are on the crystal's structure and ground state.", "A non-collinear magnetic order, of which none was calculated, may be lower.", "The gap in r²SCAN+U may be too narrow, but a U on Mo or W can also open a gap in a crystal that is really a metal.", "r²SCAN+U can choose the wrong magnetic order, or give one to a crystal that really has none."], "caution": "Some of these results are doubtful; see the notes after them.", "values": {"has_imaginary_modes": true, "most_imaginary_frequency_cm-1": -67, "most_imaginary_at": "A", "highest_frequency_cm-1": 1199, "optical_frequencies_at_gamma_cm-1": [-64, -55, -53, 93, 149, 150, 171, 172, 198, 246, 246, 247, 249, 275, 346, 411, 411, 414, 414, 554, 579, 579, 579, 579, 592, 1030, 1030, 1033, 1033, 1058, 1058, 1082, 1139], "highest_longitudinal_frequency_at_gamma_cm-1": 1164, "frequencies_at_zone_boundary_cm-1": {"A": [-67, -66, -63, 92, 95, 95, 138, 148, 148, 150, 151, 155, 211, 213, 279, 280, 285, 385, 409, 410, 415, 415, 571, 571, 586, 586, 591, 598, 1028, 1032, 1032, 1040, 1056, 1056, 1139, 1154], "L": [-65, 49, 92, 117, 132, 142, 146, 147, 205, 215, 227, 233, 240, 242, 253, 269, 276, 306, 376, 395, 406, 443, 548, 561, 579, 579, 587, 621, 1022, 1024, 1032, 1056, 1078, 1088, 1089, 1177], "M": [-36, 32, 82, 95, 99, 149, 153, 174, 187, 221, 228, 231, 244, 247, 266, 268, 270, 302, 378, 393, 418, 430, 555, 560, 567, 590, 599, 606, 1022, 1025, 1031, 1057, 1062, 1088, 1097, 1199]}, "dispersion_cm-1": {"(ζ, 0, 0)": {"ζ = 0": [-64, -54, 0, 0, 0, 74, 93, 149, 150, 172, 172, 198, 246, 246, 248, 275, 320, 346, 411, 411, 414, 414, 554, 579, 579, 579, 590, 592, 1030, 1033, 1033, 1058, 1058, 1082, 1139, 1164], "ζ = 1/4*": [-35, 50, 59, 78, 83, 127, 136, 175, 176, 181, 193, 207, 223, 228, 255, 267, 315, 327, 397, 405, 416, 421, 552, 566, 574, 589, 591, 605, 1027, 1029, 1032, 1057, 1060, 1084, 1114, 1187], "ζ = 1/2": [-35, 32, 82, 96, 101, 150, 153, 174, 190, 221, 227, 230, 244, 247, 266, 268, 270, 302, 378, 393, 418, 429, 555, 560, 567, 591, 599, 606, 1022, 1025, 1032, 1058, 1062, 1088, 1097, 1199]}, "(ζ, ζ, 0)": {"ζ = 0": [-64, -54, 0, 0, 0, 75, 93, 149, 150, 171, 173, 198, 246, 246, 248, 275, 321, 346, 411, 411, 414, 414, 554, 579, 579, 579, 590, 592, 1030, 1033, 1033, 1058, 1058, 1082, 1139, 1164], "ζ = 1/3*": [-39, 37, 37, 139, 146, 147, 195, 195, 206, 212, 213, 231, 241, 242, 259, 261, 261, 278, 396, 396, 398, 431, 554, 554, 578, 590, 602, 602, 1017, 1017, 1054, 1054, 1064, 1092, 1092, 1191], "ζ = 1/2": [-35, 32, 82, 96, 101, 150, 153, 174, 190, 221, 227, 230, 244, 247, 266, 268, 270, 302, 378, 393, 418, 429, 555, 560, 567, 591, 599, 606, 1022, 1025, 1032, 1058, 1062, 1088, 1097, 1199]}, "(0, 0, ζ)": {"ζ = 0": [-64, -55, -53, 0, 0, 0, 93, 149, 150, 171, 172, 230, 246, 246, 247, 249, 275, 380, 411, 411, 414, 414, 579, 579, 579, 579, 592, 593, 1030, 1030, 1033, 1035, 1058, 1058, 1139, 1148], "ζ = 1/4*": [-64, -59, -58, 55, 55, 76, 93, 150, 151, 165, 166, 203, 220, 222, 270, 271, 281, 383, 410, 410, 415, 415, 573, 574, 584, 584, 591, 596, 1030, 1030, 1031, 1038, 1057, 1057, 1139, 1151], "ζ = 1/2": [-67, -66, -63, 92, 95, 95, 138, 148, 148, 150, 151, 155, 211, 213, 279, 280, 285, 385, 409, 410, 415, 415, 571, 571, 586, 586, 591, 598, 1028, 1032, 1032, 1040, 1056, 1056, 1139, 1154]}}, "density_of_states": {"bin_width_cm-1": 100, "percent_of_modes": [8, 16, 20, 7, 7, 14, 3, 0, 0, 0, 18, 4], "percent_imaginary": 2.7}, "mean_frequency_cm-1": null, "zero_point_energy_meV_per_atom": null, "vibrational_entropy_J_per_K_mol_atoms": null, "isochoric_heat_capacity_J_per_K_mol_atoms": null}, "structure": {"cell": {"a": 5.149, "c": 7.054}, "sites": [["La", "1a", 0, 0, 0], ["Mo", "1b", 0, 0, 0.5], ["P", "2d", "1/3", "2/3", 0.2252], ["O", "2d", "1/3", "2/3", 0.0093], ["O", "6i", 0.1702, 0.8298, 0.2941]], "relaxed_in": "r²SCAN+U (U = 2.7 eV on Mo)", "starting_structure": "a calculated one from the Alexandria database"}, "ground_state": {"method": "r²SCAN+U", "program": "our DFT code", "energy_above_hull_meV_per_atom": 49, "magnetic_order": "antiferromagnetic"}, "notes_on_the_results": {"notes": ["There are imaginary modes at 6 of the 6 wavevectors that were calculated. The lowest calculated mode is 67i cm⁻¹ at A. It has 66% of its kinetic energy on La and 33% on O, and moves the atoms mostly perpendicular to c. La moves furthest. So the crystal would distort at 0 K, unless zero-point motion prevents it. Heat can make such a structure stable, which harmonic phonons can't show.", "The sums over the modes don't count as values, since they need every mode to be real. With every imaginary mode, which is 2.7% of all, taken as a real one of the same size, the sums over the zone give a mean frequency of 470 cm⁻¹, a zero-point energy of 87.3 meV per atom, and at 298 K an entropy of 19.2 and a heat capacity of 16.7 J/(K·mol of atoms). The lowest gap in the spectrum runs from 443 to 547 cm⁻¹.", "The forces are those of its calculated antiferromagnetic order at 0 K."]}, "run_times": {"this_property": ["Our DFT code, r²SCAN+U single point, 101 runs (spin-polarised): from 10 s (24 atoms, 32 k-points) to 34 s (48 atoms, 16 k-points) on 16 vCPUs, summing to 35 min.", "Our DFT code, PBEsol+U single point (24 atoms, 36 k-points, spin-polarised): 10 s on 4 vCPUs (AMD EPYC).", "Our DFT code, PBEsol+U single point (24 atoms, 135 k-points, spin-polarised): 14 s on 16 vCPUs (AMD EPYC).", "Our DFT code, PBEsol+U relaxation (24 atoms, 36 k-points, spin-polarised, 6 steps): 12 s on 16 vCPUs (AMD EPYC).", "Our DFT code, PBEsol+U single point with band energies, 3 runs (24 atoms, 135 k-points, spin-polarised): from 16 s (bands at 30 k-points) to 27 s (bands at 91 k-points) on 16 vCPUs (AMD EPYC), summing to 63 s.", "Our DFT code, PBEsol+U DFPT permittivity and Born charges with their ground state (24 atoms, 36 k-points, further k-points of its own for the field's response, spin-polarised): 44 s on 16 vCPUs (AMD EPYC).", "phonopy, phonon spectrum and thermal properties from given force constants (12 atoms): 7 s on 4 vCPUs (AMD EPYC).", "phonopy, phonon density of states from given force constants (12 atoms): 5 s on 4 vCPUs (AMD EPYC).", "phonopy, phonon dispersion from given force constants (12 atoms): 2 s on 4 vCPUs (AMD EPYC).", "Together these used 10 vCPU-hours."]}}